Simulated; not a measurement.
{"formula": "Hf2TeS6", "space_group": "C2/m", "property": "point defect", "of": {"defect": "N on S's site", "site": ["S", "4i", 0.1698, 0, 0.5785]}, "method": {"name": "r²SCAN+rVV10 supercell at one k-point, searched from several starting structures in PBEsol, corrected for its size, and set against HSE06's band edges", "program": "VASP 6.6.1, with our DFT code for the band edges and the permittivity, and pydefect 0.10.1 for the correction", "known_error": "Twenty-four acceptors' levels were 0.26 eV from measured ones on average, and mostly too deep; formation energies were 0.5 eV off for Schottky and Frenkel pairs, nearly all in halides, and a like calculation of neutral oxygen vacancies was 0.8 eV off."}, "notes": ["Only the nearest neighbours are listed, so longer bonds may be left out.", "The remaining notes are on the crystal's structure and ground state.", "The gap in r²SCAN+rVV10 is typically 20 to 30% too narrow, by our tests."], "caution": "Some of these results are doubtful; see the notes after them.", "values": {"host_band_gap_eV": 1.75, "stable_charges": [0, -1], "further_charges_may_be_stable": true, "transition_levels": [{"charges": "0/-1", "above_valence_band_eV": null, "below_conduction_band_eV": null}], "formation_energy_with_fermi_level_at_valence_band_top_eV": {"+1": 3.07, "0": null, "-1": 2.52}, "formation_energy_with_fermi_level_in_mid_gap_eV": 1.65, "growth_for_these_energies": {"favours_the_defect": "most", "chemical_potentials_from_elements_at_0_K_eV": {"N": -1.03, "S": -0.15}, "in_equilibrium_with": ["the phases into which the crystal would decompose, in its place", "N₂ gas at 1000 K and 1 bar", "solid HfS₃ from the Materials Project", "solid HfS₂ from the Materials Project"]}}, "structure": {"cell": {"a": 16.123, "b": 3.676, "c": 7.354, "beta": 102.36}, "sites": [["Hf", "4i", 0.3307, 0, 0.6625], ["Te", "2a", 0, 0, 0], ["S", "4i", 0.1673, 0, 0.0951], ["S", "4i", 0.1698, 0, 0.5785], ["S", "4i", 0.4932, 0, 0.7389]], "relaxed_in": "r²SCAN+rVV10", "starting_structure": "a calculated one from the Alexandria database"}, "ground_state": {"method": "r²SCAN+rVV10", "program": "our DFT code", "energy_above_hull_meV_per_atom": 71, "magnetic_order": "none"}, "notes_on_the_results": {"notes": ["Charges from +1 to −1 were calculated, in a supercell of 54 atoms whose images lie 11.0 Å apart. There, at one mean-value k-point, away from Γ, VASP relaxed twelve defect structures with PBEsol, and then, with r²SCAN+rVV10, the best at each charge that the defect held. A relaxation stops, often at its first step in the second functional, once it is predicted to gain under 4 meV more in the first or 8 meV in the second, and that gain is counted. One that runs out of steps may have up to 50 meV left. The size correction (after Kumagai and Oba) uses a static permittivity of 5 to 137 by axis. Of three sites it is on the one that is lowest at a charge of −1, by 0.53 and 0.68 eV in PBEsol. Its other charges were started only there, and on another site its levels may differ.", "Aligned by the mean electrostatic potential, HSE06's valence-band top lies 0.18 eV below r²SCAN+rVV10's, and its conduction-band bottom 0.22 eV above r²SCAN+rVV10's, whose gap is 1.36 eV with the supercell's settings. These values leave out spin–orbit coupling, which hardly changes the ground state's gap. Unless it is said below, a deep level stays put while those edges move, so its depth changes by that edge's shift.", "The level (0/−1) isn't settled: at a charge of 0, the search for a trapped hole found only one that has at most a quarter of its orbital on any one atom, and whose depth this method can't give. It isn't known whether the defect can turn positive.", "At a charge of −1, it has 3 Hf at 2.04 Å, where S had 3 Hf at 2.55 Å, and lies 0.6 Å off the site.", "At a charge of +1 it or the atoms near it can rearrange, but the best such structure that was found misses being stable by 0.55 eV where it comes nearest: it has 1 S at 1.82 Å and 3 Hf at 2.12 to 2.38 Å, where S had 3 Hf at 2.55 Å, and lies 1.3 Å off the site.", "These energies put the crystal 71 meV per atom above its competing phases of other formulas, so it is taken as level with them, which narrows the chemical potentials' range or fixes them.", "These further numbers aren't settled. A state at a charge of 0 isn't counted, since a carrier might trap itself more deeply. If it is counted, then by r²SCAN+rVV10's own states, at +1, 0 and −1, (0/−1) lies 2.31 eV inside the valence band. A level so far inside a band says little of the defect, since one of its two states is then far from the lowest at its charge. A carrier in a wide orbital is counted from its band edge there, and moves with it from r²SCAN to HSE06. The energy of an electron in a wide orbital depends on the cell. At its one k-point, the perfect crystal's lowest empty level lies 0.34 eV above the conduction-band bottom. At a charge of 0 the search for a trapped hole found one that is bound by 0.19 eV, but only 11% of it lies on its leading atom. The distortion that traps the hole costs 0.34 eV, so that its light would peak at 1.22 eV.", "These numbers aren't settled, and are only for information. With the Fermi level at the valence-band top, the formation energy came out at 2.51 eV or less at a charge of 0. A bound isn't a run's energy, but that of the next charge with a weakly bound carrier added.", "N₂ is taken as no richer than at 1000 K and 1 bar, and all else is at 0 K. No growth is in equilibrium with so unstable a crystal. Its own atoms' chemical potentials are on average 0.07 eV higher than those that are used, and one element's may be many times that, which would shift the formation energies, but not the levels."]}, "run_times": {"this_property": ["Our DFT code, r²SCAN single point, 2 runs (9 atoms): 9 s (36 k-points) and 13 s (200 k-points) on 4 vCPUs (AMD EPYC).", "Our DFT code, r²SCAN single point with band energies, 3 runs (9 atoms, 36 k-points): from 11 s (bands at 25 k-points) to 22 s (bands at 110 k-points) on 4 vCPUs (AMD EPYC), summing to 48 s.", "Our DFT code, HSE06 single point with band energies (9 atoms, 80 k-points, bands at 4 k-points): 97 s on 16 vCPUs (AMD EPYC).", "Our DFT code, r²SCAN single point with band energies (9 atoms, 96 k-points, bands at 4 k-points): 18 s on 4 vCPUs (Intel Xeon).", "Our DFT code, r²SCAN DFPT Γ-point phonons, permittivity and Born charges with their ground state (9 atoms, 80 k-points, further k-points of its own for the field's response): 38 s on 16 vCPUs (AMD EPYC).", "Our DFT code, r²SCAN DFPT Γ-point phonons with their ground state (9 atoms, 288 k-points): 74 s on 16 vCPUs (Intel Xeon).", "pydefect, finite-size charge corrections, 20 runs: 2 to 5 s each on 4 vCPUs (AMD EPYC), summing to 70 s.", "Its runs, timed or not, include those on the perfect crystal, and any on an element, but not those behind its hull of competing phases."]}}